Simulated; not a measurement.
{"material": "amorphous Hf₃₇Ta₂₇Te₃₆ oxide", "family": "optical oxide films and glasses", "design": {"base": "Ta", "second": "Hf", "second_percent": 37, "third": "Te", "third_percent": 36, "fourth": null, "fourth_percent": 0}, "nominal_atomic_percent": {"Hf": 11.8, "O": 68.1, "Ta": 8.61, "Te": 11.48}, "method": "One cell of this glass, which learned potentials quenched from the melt and DFT then relaxed. One cell's values scatter about the glass's. Springs kept the hot anions from pairing. So fast a quench leaves more disorder than a real glass has, and the composition may really crystallise or unmix. VASP then calculated the cells in r²SCAN+rVV10 at one k-point, without spin. A cell counts as relaxed if no force is over 0.15 eV/Å. A learned potential proposes how the ions follow a strain or a field, and directions in which it slides are pinned. That can leave one cell's modulus a fifth too high. The moduli are Voigt's averages, an upper bound. Neighbours are counted within 1.32 times the cation's usual distance to its three nearest anions, and their means are over the cations. The mean bond length averages each kind of bond's median. The formation energy is from the elements' crystals and molecules, whose runs had their own cutoff and k-meshes, with no correction. The electrons' responses are plain r²SCAN's. The spectrum is of independent electrons on a finer mesh, with the empty bands raised by HSE06's shift. Tauc's line is fitted where α is 30,000 to 200,000 per cm, and no gap is given where it ends well below the cells' lowest transitions. The index is at 633 nm, from ε∞ in a finite field, with that spectrum's dispersion.", "check_against_measurements": {"summary": "Against measurements on dense films and bulk glasses of oxides and oxynitrides, this method's mean error, and its root-mean-square error in a change, were: density 1% low and 5% (45 cases); Young's modulus 18% low and 21% (29 cases); index 1% high and 3% (34 cases); dielectric constant κ 3% low and 37% (76 cases); Tauc gap 13% low and 23% (31 cases, and 1 with no value). Over amorphous materials of all sorts, they were 1% high and 2% for 50 bond lengths, and 1% high and 13% for 53 coordination numbers. No formation energy or thermal conductivity was compared.", "properties": {"density": {"bar": "met", "least_change_taken_as_resolved": "12%"}, "Young's modulus": {"bar": "missed, with an error in a change of 21% (23% among films), against a bar of 11% and 64% for predicting no change", "least_change_taken_as_resolved": "26%"}, "refractive index": {"bar": "missed, with an error in a change of 4.1% among films, against a bar of 3.5% and 19% for predicting no change", "least_change_taken_as_resolved": "7%"}, "dielectric constant κ": {"bar": "missed, with an error in a change of 37% (45% among films), against a bar of 15% and 90% for predicting no change", "least_change_taken_as_resolved": "57%"}, "Tauc gap": {"bar": "missed, with an error in a change of 23%, against a bar of 9% and 39% for predicting no change", "least_change_taken_as_resolved": "26%"}, "mean bond length": {"bar": "missed, with an error in a change of 2.7% among films, against a bar of 2% and 22% for predicting no change", "least_change_taken_as_resolved": "4%"}, "mean coordination number": {"bar": "missed, with an error in a change of 13% (15% among films), against a bar of 10% and 69% for predicting no change", "least_change_taken_as_resolved": "17%"}}}, "atoms_in_the_cell": {"Hf": 11, "O": 66, "Ta": 8, "Te": 12}, "density_g_per_cm3": 7.08, "youngs_modulus_gpa": 65.399, "mean_coordination": 5.548, "mean_bond_length_angstrom": 2.039, "formation_energy_ev_per_atom": -2.546, "bulk_modulus_gpa": 48.437, "shear_modulus_gpa": 25.647, "failures": [], "structure_from_the_learned_potential": {"cubic_cell_side_angstrom": 11.245, "positions_angstrom": {"Hf": [[5.89, 9.259, 1.525], [10.594, 1.74, 10.047], [4.076, 3.579, 0.493], [5.003, 8.016, 4.811], [3.419, 10.675, 3.566], [0.703, 4.998, 5.18], [3.293, 5.435, 3.117], [3.217, 2.497, 4.787], [10.611, 9.653, 10.272], [2.479, 9.269, 11.096], [1.297, 0.919, 1.473]], "O": [[8.136, 7.281, 7.034], [7.438, 1.473, 3.966], [4.625, 5.253, 7.803], [9.9, 1.485, 5.212], [5.644, 4.71, 1.373], [5.495, 7.256, 6.599], [6.816, 10.766, 0.39], [2.47, 0.476, 5.332], [2.396, 10.439, 1.593], [1.908, 4.409, 7.332], [0.532, 5.998, 0.457], [0.189, 0.16, 11.168], [0.526, 7.031, 5.31], [7.902, 7.053, 3.575], [10.08, 11.174, 8.94], [1.212, 9.729, 9.186], [5.208, 6.271, 3.508], [0.571, 8.593, 0.244], [4.585, 2.999, 9.732], [6.835, 4.32, 10.04], [3.58, 2.47, 6.822], [9.708, 3.646, 10.607], [10.225, 4.274, 4.357], [1.52, 9.476, 4.015], [3.05, 11.04, 10.098], [11.2, 0.501, 2.98], [7.646, 9.61, 2.638], [4.931, 0.087, 1.991], [9.204, 9.876, 6.696], [2.724, 4.536, 4.81], [6.815, 9.08, 5.127], [8.854, 1.199, 10.943], [5.764, 2.106, 0.394], [2.283, 1.333, 3.202], [1.047, 2.706, 5.05], [3.174, 1.713, 0.55], [2.501, 7.468, 1.502], [7.95, 5.626, 0.945], [4.43, 5.587, 10.674], [3.839, 9.52, 5.351], [3.096, 7.159, 4.638], [9.442, 8.454, 9.156], [2.968, 7.616, 10.11], [9.289, 2.677, 2.272], [4.679, 0.973, 4.257], [0.342, 2.647, 0.697], [4.545, 9.615, 0.08], [5.476, 0.596, 9.573], [9.277, 9.778, 0.508], [2.509, 4.211, 9.849], [6.552, 6.867, 9.23], [7.905, 3.184, 5.895], [1.188, 5.702, 3.137], [0.995, 6.218, 9.187], [3.871, 3.414, 2.794], [4.67, 9.027, 3.039], [7.534, 4.241, 3.461], [10.735, 5.11, 6.886], [2.746, 4.922, 1.157], [6.189, 7.353, 1.04], [10.078, 2.271, 8.101], [7.843, 0.866, 7.295], [6.002, 2.982, 7.783], [0.26, 0.059, 6.488], [1.243, 1.532, 9.004], [5.386, 3.212, 4.84]], "Ta": [[8.931, 2.942, 4.258], [6.901, 5.701, 2.542], [6.283, 5.871, 10.906], [4.627, 0.407, 0.048], [9.744, 0.674, 7.177], [2.324, 5.982, 10.7], [3.67, 3.763, 8.166], [0.688, 0.893, 4.721]], "Te": [[8.372, 8.794, 4.185], [0.355, 4.588, 8.446], [6.514, 2.321, 9.705], [6.499, 1.91, 6.264], [8.47, 0.089, 1.179], [1.877, 8.386, 5.528], [0.658, 7.23, 1.918], [6.547, 6.012, 7.483], [2.093, 0.003, 8.384], [10.204, 3.961, 1.137], [5.784, 2.176, 3.178], [8.108, 8.958, 7.927]]}}, "structure_relaxed_by_dft": {"cubic_cell_side_angstrom": 11.205, "positions_angstrom": {"Hf": [[5.878, 9.238, 1.494], [10.559, 1.743, 10.009], [4.083, 3.569, 0.506], [4.998, 7.995, 4.778], [3.391, 10.611, 3.546], [0.697, 4.971, 5.155], [3.266, 5.437, 3.097], [3.192, 2.486, 4.772], [10.544, 9.622, 10.233], [2.466, 9.258, 11.021], [1.284, 0.919, 1.46]], "O": [[8.112, 7.277, 7.021], [7.386, 1.443, 3.978], [4.637, 5.25, 7.76], [9.86, 1.443, 5.194], [5.65, 4.696, 1.37], [5.505, 7.224, 6.557], [6.831, 10.707, 0.359], [2.458, 0.462, 5.319], [2.399, 10.4, 1.573], [1.938, 4.4, 7.295], [0.535, 5.971, 0.447], [0.217, 0.153, 11.105], [0.512, 7.017, 5.274], [7.866, 7.049, 3.611], [10.041, 11.142, 8.917], [1.19, 9.702, 9.133], [5.183, 6.256, 3.493], [0.577, 8.552, 0.236], [4.603, 2.993, 9.71], [6.838, 4.287, 10.018], [3.549, 2.418, 6.797], [9.676, 3.64, 10.578], [10.18, 4.243, 4.347], [1.489, 9.459, 4.019], [3.014, 11.032, 10.036], [11.134, 0.487, 2.953], [7.598, 9.572, 2.65], [4.932, 0.078, 1.964], [9.177, 9.845, 6.699], [2.712, 4.52, 4.786], [6.802, 9.084, 5.13], [8.842, 1.177, 10.93], [5.773, 2.087, 0.371], [2.251, 1.321, 3.198], [1.026, 2.698, 5.029], [3.165, 1.713, 0.552], [2.498, 7.418, 1.524], [7.969, 5.596, 0.965], [4.436, 5.571, 10.633], [3.822, 9.479, 5.323], [3.074, 7.145, 4.617], [9.267, 8.488, 9.166], [2.974, 7.599, 10.075], [9.225, 2.669, 2.262], [4.637, 0.959, 4.213], [0.335, 2.647, 0.709], [4.528, 9.583, 0.048], [5.455, 0.598, 9.507], [9.309, 9.775, 0.6], [2.538, 4.184, 9.799], [6.532, 6.844, 9.18], [7.852, 3.122, 5.902], [1.164, 5.671, 3.117], [1.017, 6.19, 9.138], [3.868, 3.399, 2.773], [4.653, 8.989, 3.009], [7.513, 4.243, 3.496], [10.72, 5.092, 6.871], [2.74, 4.9, 1.147], [6.204, 7.325, 1.046], [10.0, 2.274, 8.077], [7.774, 0.835, 7.284], [5.927, 2.964, 7.75], [0.282, 0.067, 6.514], [1.233, 1.54, 8.941], [5.361, 3.165, 4.832]], "Ta": [[8.873, 2.929, 4.246], [6.889, 5.699, 2.549], [6.298, 5.847, 10.866], [4.595, 0.41, 0.02], [9.687, 0.679, 7.143], [2.341, 5.957, 10.65], [3.709, 3.734, 8.123], [0.675, 0.874, 4.695]], "Te": [[8.35, 8.789, 4.183], [0.396, 4.559, 8.408], [6.512, 2.292, 9.663], [6.432, 1.868, 6.248], [8.434, 0.105, 1.209], [1.855, 8.349, 5.515], [0.647, 7.207, 1.892], [6.55, 5.986, 7.445], [2.066, 0.01, 8.305], [10.151, 3.958, 1.145], [5.753, 2.139, 3.16], [7.998, 8.964, 7.873]]}}, "run_times": ["melt and quench on the learned potential PET-MAD-S 1.6 (with VASP's single points, to correct its pressure), 6 runs (97 to 104 atoms): 5,208 to 9,375 s each on 4 vCPUs (AMD EPYC, Intel Xeon).", "r²SCAN+rVV10 relaxation in VASP, 6 runs (97 to 104 atoms): 426 to 816 s each on 16 vCPUs (AMD EPYC, Intel Xeon).", "r²SCAN response to a field in VASP, 4 runs (97 to 104 atoms): 1,482 to 3,579 s each on 16 vCPUs (AMD EPYC).", "r²SCAN+rVV10 force constants in VASP, 4 runs (97 to 104 atoms): 667 to 801 s each on 16 vCPUs (AMD EPYC, Intel Xeon).", "r²SCAN+rVV10 elastic constants in VASP, 6 runs (97 to 104 atoms): 988 to 1,881 s each on 16 vCPUs (AMD EPYC, Intel Xeon).", "HSE06 levels in VASP, 4 runs (97 to 104 atoms): 275 to 373 s each on 16 vCPUs (AMD EPYC).", "r²SCAN optical spectrum in VASP, 4 runs (97 to 104 atoms): 680 to 1,440 s each on 16 vCPUs (AMD EPYC, Intel Xeon)."]}